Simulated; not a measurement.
{"property": "XPS core-level shifts at a defect", "host": "Hf₀.₅Zr₀.₅O₂ in hafnia's polar orthorhombic form, with Hf and Zr in alternate (001) planes", "formula": "HfZrO4", "space_group": "Pc", "defect": "La on a site of Hf next to La on a site of Zr", "symbol": "La_Hf–La_Zr(0)", "charge": 0, "series": ["Core-level shifts of the host's atoms around a guest on a site of Hf next to La on a site of Zr in Hf₀.₅Zr₀.₅O₂ in hafnia's polar orthorhombic form, with Hf and Zr in alternate (001) planes"], "method": "Every value is calculated by DFT, and not measured, in the plane-wave PAW program VASP 6.6.1. The cell has 144 sites, on a lattice from r²SCAN in our DFT code, with one mean-value k-point, a cutoff of 410 eV and the PAW files Hf_sv_GW, La, O and Zr_sv. The start is the lowest state of this charge in an earlier search of many sites, shapes and spins, in r²SCAN and HSE06. Its relaxation is in the meta-GGA r²SCAN, as a closed shell. That state's bonds, charges and core levels are used to choose at most three atoms, within 5.5 Å of the defect. On that structure, r²SCAN, the screened hybrid HSE06 and the GGA PBEsol give each one's binding energy as the difference of two total energies (ΔSCF), without and with a whole core hole. Its electron leaves the cell, the valence electrons relax, and the atoms and the other core electrons are held. The hole has no spin, and there is no spin–orbit coupling. Such an energy holds a constant of the PAW file, so only its shift is given, from a reference in the same supercell. Our own code aligns each cell with the perfect one by its far atoms' core levels, and takes out the potential of a charged defect's images, as Kumagai and Oba's point charges (Phys. Rev. B 89, 195205) in the crystal's calculated static permittivity. Bader charges are from critic2, with the smooth valence density summed in the whole density's basins, so they can differ from all-electron ones. The warm-ups start from neutral atoms' density, which in a charged cell draws a harmless warning from VASP's mixer (BRMIX).", "definitions": "A positive shift is to a higher binding energy. It's that between two peaks of one sample, with one Fermi level, in the limit of few defects. A defect that moves the Fermi level also moves all the peaks together, which isn't counted. A charged defect's own potential is counted, with no screening by free carriers or by a nearby defect of the other sign. The initial-state part is from the Kohn–Sham core level in the ground state, and the screening part is the rest, which is negative where the electrons screen the hole better than at the reference. The final state is the one that an SCF with a closed shell reached, and there are no satellites, widths or intensities. Few atoms lie beside a dilute defect, so a shift doesn't show that its peak could be seen. A small v is a vacancy.", "lab_check": "This method missed its lab check, whose mark was a mean miss of 25%. On 36 shifts of a host's atom with one or two known bonds changed, r²SCAN's mean miss was 0.63 eV, or 56% of the measured shifts' mean size (59% in HSE06 and 52% in PBEsol). Of the 34 that were measured at 0.3 eV or more, it gave 33 the right sign and 1 almost no shift, but it gave the smaller shift of Si–H in silicon the wrong sign. All are lines of O, C, Si, Ge or As, so no metal's line was checked, and none was measured at a lone defect in a bulk crystal. They are of the same bond at a surface, at an interface or in a film, where its strain, screening and charge differ. Our shift was too large in 13 of the 14 where our defect was charged (mostly O–H), and too small in 15 of the 22 where it was neutral. On 6 shifts between two forms of a guest, mostly in heavily doped or implanted samples, r²SCAN's mean miss was 2.55 eV (89%), with every sign right. Most of that miss is from two shifts in SiO₂ between forms of opposite charge, which it made about 2.5 times too large.", "known_error": "In our tests in r²SCAN, a cell about twice as large moved 35 shifts at 16 charged defects by a mean 0.02 eV (1.5% of their mean size) and at most 0.08, and 12 shifts at 6 neutral ones by a mean 0.04 eV (6%) and at most 0.15, at a deep defect in silicon. A cutoff of 600 eV with harder PAW files for the light elements moved 20 shifts by a mean 0.01 eV (0.7%). Like atoms' core levels in the perfect cells differ by up to 0.04 eV, and mostly by under 0.01, so a shift of under 0.1 eV means little. Searching 61 defects again, with three times the random moves, found a lower state at 7 of their 183 stable charges (4%).", "notes": ["La's own line isn't given, as charge that falls into its 4f shell splits that line.", "In our tests on a few gas molecules, this PAW file for Hf, with its frozen core, made Hf 4f shifts from the HfO₂ molecule's line about 0.3 eV (19%) larger than all-electron ΔSCF's in PySCF."], "lines": [{"line": "O 1s", "atom": "O9", "which": "the O whose bonds the defect changes most, or one of several such, which is on or near a site of its own, 2.4 Å from the nearest part of the defect", "neighbours_in_r²SCAN": "1 Hf at 2.06 Å, 1 Zr at 2.06 Å and 2 La at 2.42 to 2.43 Å", "Bader_charge_in_r²SCAN_e": -1.31, "against": "the line of O on the same kind of site in the perfect crystal", "shift_eV": {"r²SCAN": -0.45, "HSE06": -0.49, "PBEsol": -0.41}, "shift_from_the_mean_line_of_all_its_sites_eV": {"r²SCAN": -0.22, "HSE06": -0.25, "PBEsol": -0.18}, "agreement_between_methods": "The three methods agree on the sign. They span 0.08 eV, or 18% of their mean size.", "parts_in_r²SCAN_eV": {"initial_state": -0.43, "screening": -0.02}, "alignment_and_images_included_in_r²SCAN_eV": 0.13, "reference_sites_in_r²SCAN": [{"share": 0.25, "neighbours": "2 Hf at 2.12 to 2.24 Å and 2 Zr at 2.15 to 2.26 Å", "Bader_charge_e": -1.34, "shift_from_the_mean_eV": 0.21}, {"is_this_atom's": true, "share": 0.25, "neighbours": "2 Hf at 2.13 to 2.25 Å and 2 Zr at 2.13 to 2.26 Å", "Bader_charge_e": -1.34, "shift_from_the_mean_eV": 0.23}, {"share": 0.25, "neighbours": "2 Hf at 2.04 to 2.13 Å and 1 Zr at 2.17 Å", "Bader_charge_e": -1.32, "shift_from_the_mean_eV": -0.22}, {"share": 0.25, "neighbours": "2 Zr at 2.04 to 2.16 Å and 1 Hf at 2.13 Å", "Bader_charge_e": -1.32, "shift_from_the_mean_eV": -0.22}]}, {"line": "O 1s", "atom": "O18", "which": "of the O at and around the defect, the one with the largest initial-state shift, which is on or near a site of its own, 4.5 Å from the nearest part of the defect", "neighbours_in_r²SCAN": "1 O at 1.50 Å, 2 Hf at 2.21 to 2.27 Å and 1 Zr at 2.40 Å", "Bader_charge_in_r²SCAN_e": -0.74, "against": "the line of O on the same kind of site in the perfect crystal", "note": "With the hole the lowest empty level lies only 0.18 eV in r²SCAN and 0.15 eV in PBEsol above the highest filled one, at this k-point, and the far atoms feel only part of the charge that they do of a hole in the perfect crystal (72% in r²SCAN and 64% in PBEsol). So some charge may have fallen towards that hole, or another final state may lie close by, and this shift is less sure.", "shift_eV": {"r²SCAN": 3.06, "HSE06": 3.32, "PBEsol": 2.86}, "shift_from_the_mean_line_of_all_its_sites_eV": {"r²SCAN": 2.84, "HSE06": 3.08, "PBEsol": 2.63}, "agreement_between_methods": "The three methods agree on the sign. They span 0.46 eV, or 15% of their mean size.", "parts_in_r²SCAN_eV": {"initial_state": 3.13, "screening": -0.07}, "alignment_and_images_included_in_r²SCAN_eV": 0.13, "reference_sites_in_r²SCAN": [{"share": 0.25, "neighbours": "2 Hf at 2.12 to 2.24 Å and 2 Zr at 2.15 to 2.26 Å", "Bader_charge_e": -1.34, "shift_from_the_mean_eV": 0.21}, {"share": 0.25, "neighbours": "2 Hf at 2.13 to 2.25 Å and 2 Zr at 2.13 to 2.26 Å", "Bader_charge_e": -1.34, "shift_from_the_mean_eV": 0.23}, {"is_this_atom's": true, "share": 0.25, "neighbours": "2 Hf at 2.04 to 2.13 Å and 1 Zr at 2.17 Å", "Bader_charge_e": -1.32, "shift_from_the_mean_eV": -0.22}, {"share": 0.25, "neighbours": "2 Zr at 2.04 to 2.16 Å and 1 Hf at 2.13 Å", "Bader_charge_e": -1.32, "shift_from_the_mean_eV": -0.22}]}, {"line": "Hf 4f", "atom": "Hf17", "which": "of the Hf at and around the defect, the one with the largest initial-state shift, which is on or near a site of its own, 3.6 Å from the nearest part of the defect", "neighbours_in_r²SCAN": "7 O at 2.03 to 2.31 Å", "Bader_charge_in_r²SCAN_e": 2.65, "against": "the line of Hf in the perfect crystal", "shift_eV": {"r²SCAN": -0.29, "HSE06": -0.32, "PBEsol": -0.27}, "agreement_between_methods": "The three methods agree on the sign. They span 0.05 eV, or 17% of their mean size.", "parts_in_r²SCAN_eV": {"initial_state": -0.3, "screening": 0.01}, "alignment_and_images_included_in_r²SCAN_eV": 0.13, "reference_sites_in_r²SCAN": [{"neighbours": "7 O at 2.04 to 2.25 Å", "Bader_charge_e": 2.66}]}], "structure_in_r²SCAN": {"shape": "One La lies on a 7-fold site of Hf, with 8 O at 2.20 to 3.10 Å. One La lies on a 7-fold site of Zr, with 8 O at 2.22 to 2.92 Å. Those two atoms are 3.55 Å apart. Of the host's other atoms, these have drawn together: O–O from 2.72 to 1.50 Å.", "largest_force_eV_per_Å": 0.03, "triplet_above_the_closed_shell_at_this_structure_and_k_point_eV": 3.38, "nearest_and_most_shifted_atoms": {"columns": "atom, x, y and z (Å from the defect's middle), Bader charge (e), and initial-state shift (eV; Hf 4f and O 1s) from its own site in the perfect crystal, or for one of the defect's own atoms from its reference", "rows": ["La1 0.052 1.253 1.253 +2.12 –", "La2 -0.052 -1.253 -1.253 +2.15 –", "O3 -0.773 3.100 0.395 -1.31 -0.27", "O4 0.755 -3.097 -2.191 -1.30 -0.40", "O5 -1.347 0.061 2.580 -1.32 -0.24", "O6 0.787 2.253 3.230 -1.31 -0.12", "O7 1.560 0.003 -0.037 -1.33 -0.40", "O8 -0.810 -2.214 0.804 -1.30 -0.28", "O9 -1.650 0.105 -0.029 -1.31 -0.43", "O10 -2.046 -2.271 -2.175 -1.30 -0.27", "O11 1.513 -0.100 -2.729 -1.32 -0.11", "O12 -1.325 0.279 -2.675 -1.34 -0.35", "O13 1.457 -0.275 2.571 -1.33 -0.30", "O14 1.810 -2.770 0.399 -1.35 +0.11", "O15 -1.883 2.801 2.911 -1.34 +0.07", "O16 2.812 2.346 0.375 -0.72 +2.88", "Hf17 -2.560 -1.221 1.266 +2.65 -0.30", "O18 4.267 2.700 0.457 -0.74 +3.13"]}, "primitive_cell_Å": ["0.0000 5.0511 0.0000", "-0.0077 0.0000 5.0781", "5.2654 0.0000 -0.0080"], "supercell_matrix": [[-2, 1, -1], [1, -2, -1], [-1, -2, 1]], "nearest_image_Å": 12.5}, "run_times": ["r²SCAN relaxation in VASP, with core levels and a triplet's single point (144 atoms): 1,460 s on 16 vCPUs (AMD EPYC).", "r²SCAN relaxation of the perfect cell in VASP, with core levels (144 atoms): 748 s on 16 vCPUs (AMD EPYC).", "r²SCAN single point in VASP, and its Bader charges in critic2, 2 runs (144 atoms): 243 to 477 s each on 16 vCPUs (AMD EPYC, Intel Xeon).", "r²SCAN single points without a core hole and with each, in VASP, from a semilocal warm-up, 3 runs (144 atoms): 438 to 1,310 s each on 16 vCPUs (AMD EPYC).", "HSE06 single point without a core hole, in VASP, from a semilocal warm-up, 2 runs (144 atoms): 1,276 to 2,820 s each on 16 vCPUs (AMD EPYC, Intel Xeon).", "HSE06 single point with a core hole, in VASP, from a semilocal warm-up, 8 runs (144 atoms): 953 to 2,265 s each on 16 vCPUs (AMD EPYC, Intel Xeon).", "PBEsol single points without a core hole and with each, in VASP, from a semilocal warm-up, 3 runs (144 atoms): 208 to 1,032 s each on 16 vCPUs (AMD EPYC).", "PBEsol single point without a core hole, in VASP, from a semilocal warm-up (144 atoms): 122 s on 16 vCPUs (AMD EPYC)."]}